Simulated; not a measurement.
{"formula": "Cu2Mg(PO4)2", "space_group": "P1", "property": "band gap and magnetic moments under pressure", "method": {"name": "r²SCAN, from cells of slightly less and more volume with the shape and atoms relaxed, at 0 K", "program": "dft", "known_error": "In our tests of r²SCAN on nine mostly stiff crystals without moments, the gap's dE/d ln V was on average 1.0 eV from the measured one and its dE/dP 7 meV per GPa, though a soft crystal's error per GPa can be many times that, and those tests say nothing of a magnet's slopes."}, "notes": ["The remaining notes are on the crystal's structure and ground state.", "r²SCAN can choose the wrong magnetic order, or give one to a crystal that really has none."], "caution": "Some of these results are doubtful; see the notes after them.", "values": {"gap_slope_with_pressure_meV_per_GPa": null, "gap_slope_with_log_volume_eV": null, "least_direct_gap_slope_with_log_volume_eV": null, "log_moment_slope_with_log_volume": 0.08, "hydrostatic_bulk_modulus_GPa": 83.1}, "structure": {"cell": {"a": 4.838, "b": 5.284, "c": 6.295, "alpha": 71.94, "beta": 87.13, "gamma": 68.82}, "sites": [["Cu", "1a", 0, 0, 0], ["Cu", "1a", 0.2766, 0.2213, 0.3136], ["Mg", "1a", 0.5619, 0.4709, 0.6246], ["P", "1a", 0.6386, 0.5678, 0.0946], ["P", "1a", 0.9191, 0.8675, 0.5409], ["O", "1a", 0.0443, -0.0048, 0.3145], ["O", "1a", 0.1273, 0.5664, 0.6561], ["O", "1a", 0.429, 0.8691, 0.9736], ["O", "1a", 0.5128, 0.4417, 0.3176], ["O", "1a", 0.6097, 0.8648, 0.4896], ["O", "1a", 0.6656, 0.3703, 0.9507], ["O", "1a", 0.8892, 0.0694, 0.6819], ["O", "1a", 0.9461, 0.5703, 0.1473]], "relaxed_in": "r²SCAN", "starting_structure": "a calculated one from the Materials Project"}, "ground_state": {"method": "r²SCAN", "program": "dft", "energy_above_hull_meV_per_atom": 4, "band_gap_eV": 1.38, "magnetic_order": "antiferromagnetic"}, "notes_on_the_results": {"notes": ["With 2% less and more volume (steps of 0.02 in ln V), and the shape and atoms relaxed, in the same magnetic order, the pressure changes by +1.75 and −1.57 GPa, which is a bulk modulus of 83.1 GPa. Each 1% of volume changes a by 0.21%, b by 0.48% and c by 0.23%, and the angles too.", "The r²SCAN gap changes by −27 meV when squeezed and by +39 meV when stretched. Those make no single slope. The squeezed side alone gives a dE/d ln V of 1.37 eV and the stretched side 1.95, and neither counts as a result.", "The least direct gap changes by −26 meV when squeezed and by +38 meV when stretched. Those make no single slope. The squeezed side alone gives a dE/d ln V of 1.32 eV and the stretched side 1.91, and neither counts as a result.", "The integral of the spin density's size, which is 0.15 μB per atom, changes by −0.17% when squeezed and by +0.17% when stretched, so d ln m/d ln V is 0.08.", "The remaining notes are on the crystal's structure and ground state.", "Learned potentials relaxed some other structures of this formula and put them higher, and DFT didn't calculate them, so one may still be lower.", "Without a U, the gap in r²SCAN of a compound with moments on an open d shell can be several times too narrow."]}, "run_times": {"this_property": ["r²SCAN relaxation in a fixed cell, 9 runs (26 atoms, 150 k-points, spin-polarised): from 2.5 min (4 steps) to 4.1 min (5 steps) on 16 vCPUs (AMD EPYC), summing to 27 min.", "r²SCAN single point with band energies, 3 runs (26 atoms, 150 k-points, bands at 84 k-points, spin-polarised): 71 to 85 s each on 16 vCPUs (AMD EPYC), summing to 3.9 min.", "Together these used 8.2 vCPU-hours."]}}